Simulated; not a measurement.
{"formula": "ZnSnF4", "space_group": "P1", "property": "lattice thermal conductivity", "of": {"temperature_K": 300}, "method": {"name": "the phonons' Boltzmann equation with three-phonon, four-phonon and isotope scattering, and wave-like tunnelling between branches, on forces from r²SCAN", "program": "The DFT code, phono3py 4.13 and FourPhonon 1.3, with our own scripts for the force constants", "known_error": "In our tests near 300 K, some in PBEsol, crystals that were too anharmonic for this method or had imaginary modes came out at 0.3 to 4 times the measured value."}, "notes": ["The crystal is taken as perfectly ordered, and any mixing of its elements on one kind of site, as in a solid solution, would usually lower the conductivity, and greatly if their masses differ widely.", "An element's sites are numbered in the order in which the structure lists them.", "Wavevectors q are in the reciprocal axes of the conventional cell.", "The values leave out spin–orbit coupling.", "The remaining notes are on the crystal's structure and ground state.", "The gap of a halide in r²SCAN is typically 25 to 35% too narrow, by our tests."], "caution": "Some of these results are doubtful; see the notes after them.", "structure": {"cell": {"a": 4.977, "b": 5.552, "c": 7.033, "alpha": 108.06, "beta": 107.65, "gamma": 90.79}, "sites": [["Zn", "1a", 0, 0, 0], ["Zn", "1a", 0.4938, 0.5338, 0.9866], ["Sn", "1a", 0.2299, 0.5837, 0.3873], ["Sn", "1a", 0.7767, 0.1784, 0.5705], ["F", "1a", 0.0343, 0.9417, 0.7019], ["F", "1a", 0.1507, 0.4289, 0.7158], ["F", "1a", 0.261, 0.7843, 0.129], ["F", "1a", 0.3115, 0.3084, 0.1062], ["F", "1a", 0.6678, 0.7489, 0.8743], ["F", "1a", 0.7358, 0.2587, 0.8878], ["F", "1a", 0.8146, 0.6658, 0.273], ["F", "1a", 0.9926, 0.2081, 0.2996]], "relaxed_in": "r²SCAN", "starting_structure": "a calculated one from the Alexandria database"}, "values": {"conductivity_W_per_m_K": null}, "ground_state": {"method": "r²SCAN", "program": "dft", "energy_above_hull_meV_per_atom": 35, "magnetic_order": "none"}, "notes_on_the_results": {"notes": ["The conductivity isn't settled, since at 300 K the calculated widths of its phonons are on average 8.7% of their frequencies, and we trust this perturbation theory only up to 8%. The fitted force constants give no imaginary phonon.", "The solution itself came to 1.07 W/(m K), as a mean over directions. That and the figures below may be far off, and count as no values. In our tests, crystals that were too anharmonic mostly came out at 0.4 to 0.9 times their measured conductivities, but CuI at 4 times. The force constants were fitted to the forces in 296 randomly displaced supercells, with Born charges found by perturbation theory with r²SCAN.", "By direction, the solution came to 1.12 W/(m K) along a, 1.17 along b and 1.00 along c, and its principal values are 0.91, 1.07 and 1.22. The lowest lies 8° from the normal to a and b.", "The heat capacity is 2.53 MJ/(m³ K). In displacements as large as classical thermal motion's, the cubic forces are 22% of the harmonic ones. The strongest bonds set that figure, which says little of a loosely held atom. Over all the modes, most of which carry little heat, the phonons' widths are on average 8.7% of their frequencies. Four-phonon collisions make 21% of the scattering of those that carry the heat.", "Half of the heat is carried by phonons below 35 cm⁻¹, and nine tenths below 210, in a spectrum that reaches 534. Half is carried by free paths of over 5.8 nm, in modes that hold 0.91% of the heat capacity. Half is carried by phonons that are faster than 1.7 km/s, and half by those that live longer than 3.1 ps. These medians follow whichever modes still carry the heat, so more scattering can raise them.", "By frequency, in steps of 50 cm⁻¹ from zero, the shares of the heat are 66, 14, 5, 4, 3, 1, 1 and 2%, with 3% above 400. By branch, counted from the lowest at each wavevector, the first 6 carry 23, 27, 21, 4, 2 and 2%, and the other 30 together 22%.", "These are the 8 modes with the largest shares of the heat on this mesh of 693 wavevectors, each with its number of equivalent wavevectors, its frequency, speed and lifetime, and their joint share: branch 3 at q = (0, 1/9, 0), ×2, 23 cm⁻¹, 3.3 km/s, 9.8 ps, 2.4%; branch 1 at q = (1/11, 0, 0), ×2, 12 cm⁻¹, 2.2 km/s, 24 ps, 2.3%; branch 2 at q = (1/11, 0, 0), ×2, 14 cm⁻¹, 2.0 km/s, 27 ps, 2.1%; branch 1 at q = (0, 1/9, 0), ×2, 11 cm⁻¹, 2.4 km/s, 16 ps, 2.1%; branch 3 at q = (1/11, 0, 0), ×2, 21 cm⁻¹, 3.0 km/s, 11 ps, 1.9%; branch 2 at q = (0, 1/9, 0), ×2, 16 cm⁻¹, 2.2 km/s, 18 ps, 1.9%; branch 2 at q = (0, 1/9, −1/7), ×2, 19 cm⁻¹, 2.2 km/s, 12 ps, 1.4%; branch 3 at q = (0, 1/9, −1/7), ×2, 26 cm⁻¹, 3.2 km/s, 5.6 ps, 1.3%. The modes nearest Γ also stand for the longer waves that the mesh misses, so their shares, and those of the lowest frequencies, depend on the mesh. The four-phonon rates are sampled at random, so the lifetime and share of a mode that is scattered mostly that way can be far off.", "It would be 15% higher without four-phonon scattering, the same with one isotope of each element, and the same by relaxation times, which treat every collision as resisting the flow. Tunnelling between modes gives 46% of it, or 0.49 W/(m K), which is left out of the shares of the heat above. Our own correction for the longest sound waves, which phono3py's mesh samples poorly, gives 7% of the conductivity. In grains of 100 nm, whose walls scatter every phonon, it is 1.00 W/(m K), or 93% as much. That includes 0.49 W/(m K) of tunnelling, which was calculated again with the walls' scattering added to the modes' widths. Of the heat in those grains, tunnelling aside, half is carried below 39 cm⁻¹ and nine tenths below 230, and the lowest three branches carry 67%. With tunnelling, the conductivity within such a grain is 1.04 W/(m K) along a, 1.10 along b and 0.96 along c. Tunnelling isn't calculated again for the mean values without four-phonon scattering and with one isotope of each element, but is held at 0.49 W/(m K).", "By the fitted force constants, the lowest optical mode at Γ is 48 cm⁻¹, with 70% of its kinetic energy on F (31% on F5 and 13% on F6) and 27% on Sn (22% on Sn2); and the lowest mode of the waves that double the cell, at q = (0, 0, 1/2), is 24 cm⁻¹, moving the atoms mostly along b, with 39% of its kinetic energy on F, 31% on Sn (26% on Sn1) and 30% on Zn (15% on Zn1 and 15% on Zn2). Under 40 cm⁻¹ the fit can be off by tens of cm⁻¹, and can hide a weak instability. A mode can be low because its atoms are heavy, so these shares needn't show which atom is held most loosely.", "At 300 K its phonons are strongly damped. Heat then also shifts their frequencies, which is left out, and can change the value by a third or more.", "A separate calculation of its harmonic spectrum, by frozen waves, found no imaginary mode at its own wavevectors.", "The remaining notes are on the crystal's structure and ground state.", "Another structure of this formula, one from Alexandria in space group P-1, lies 16 meV per atom below the crystal."]}, "run_times": {"this_property": ["Drawing of randomly displaced supercells: 3 s on 4 vCPUs (AMD EPYC).", "r²SCAN single point, 232 runs: from 7 s (36 atoms, 6 k-points) to 28 s (48 atoms, 2×2×2 k-mesh) on 4 vCPUs, summing to 61 min.", "r²SCAN single point, 68 runs: from 5 s (60 atoms, 6 k-points) to 16 s (60 atoms, 12 k-points) on 16 vCPUs, summing to 11 min.", "r²SCAN DFPT permittivity and Born charges with their ground state (12 atoms, 48 k-points, further k-points of its own for the field's response): 18 s on 16 vCPUs (AMD EPYC).", "phono3py and FourPhonon, phonon Boltzmann transport with three-phonon scattering and randomly sampled four-phonon processes, after a fit of force constants to given forces (12 atoms, 693 three-phonon q-points): 21 min on 16 vCPUs (AMD EPYC).", "Together these used 12 vCPU-hours."]}}